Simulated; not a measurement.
{"film": "amorphous TiSi₂O₆", "gas": "NO", "method": "Plane-wave PAW DFT in VASP 6.6.1, at Γ, in fixed periodic cells with one neutral molecule or atom of the gas. The learned potential PET-MAD-S 1.6, with D3, proposed the sites and paths, and chose the optimiser's steps. It knows no spin, so it was shown N₂ in place of NO. The search can therefore miss places where NO takes an electron from the film or reacts with it. Any structure here was then relaxed on r²SCAN+rVV10's own forces, with a cutoff of 400 eV and VASP's standard PAW datasets for most non-metals. Those settings also gave the vibrations, and leave multiple bonds such as N₂'s about 1% too long. Energies are single points at those structures, with more accurate datasets and a cutoff of 600 eV, in r²SCAN+rVV10, rev-vdW-DF2, PBE0-D3(BJ) and r²SCAN. The last lacks long-range dispersion, and any of them may prefer another site or path than the first's. NO is held in its doublet, and DFT tried it both ways round at each proposed place. Energies have no zero-point or thermal term, unless they say so.", "cells": "The film is modelled by 5 periodic cells, with no surface, which were chosen from 8 for a low energy and a wide gap. They were quenched from the melt, with springs to keep hot anions from pairing: 3 by the learned potential NEP89, under 1 GPa, at a median of about 10 K/ps and 2 by the learned potential PET-MAD-S 1.6 at a median of about 300 K/ps. The learned potential PET-MAD-S 1.6 then annealed each briefly and kept whichever of 210 or more local disturbances lowered it, and r²SCAN+rVV10 relaxed it to zero stress. This case tried 5 of them, with their atoms relaxed again in VASP.", "check_against_measurements": "This case has no verdict of its own. r²SCAN+rVV10's medians, with zero-point energy, were compared with measurements by marks that were set beforehand. For He, Ne, H₂, O₂, Ar and N₂ in plain, melt-quenched amorphous SiO₂ they're 0.07 eV from silica glass's heats of solution on average, and five bind too strongly. That passes the mark of 0.1 eV, but is 64% of their mean size, so it shows little more than that they're small. SiO₂ of ordinary density that was built by bond switching does the same.", "known_errors": "These are in r²SCAN+rVV10, with percentages of the values' mean size. A case's cells scatter by 0.12 eV (33%) on average, as a standard deviation, so a median of five is itself rough. In cells of 22 films, nearly all of light elements, eight k-points, relaxing at the final settings, or single points in a second code (our DFT code) each moved the value by at most 0.006 eV (under 2%) on average, as did eight copies of the cell with one molecule, in the learned potential. A harder search from another seed found a site more than 0.05 eV lower in 1 of 30 cells, by 0.38 eV (57% of that one).", "film_alone": {"atoms_in_a_cell": {"O": 72, "Si": 24, "Ti": 12}, "density_g_per_cm3": 2.49, "median_gap_at_Γ_eV": {"r²SCAN+rVV10": 3.71, "rev-vdW-DF2": 3.31, "PBE0-D3(BJ)": 5.78, "r²SCAN": 3.71}}, "definitions": "A cell's energy of solution is that of moving one molecule or atom from the vacuum to the lowest site found in that cell, and is negative where it binds. The gas has to stay whole, with no new covalent bond, though it may bind to a metal's ion, and H₂O, NH₃, HF and H₂ to any cation. The potential relaxed it from dozens of starts in each cell, and r²SCAN+rVV10 from the lowest few of those. A real film also has rare sites that cells so small lack, which could hold the first of a gas more tightly. The gas's vibrations are harmonic, with the film held. One whose force constant is negative or under 0.05 eV/Å² is listed as soft, and is raised to that wherever it's used. The film's strain energy is that of its atoms as they stand, with the gas taken away, minus the relaxed film's. Two of the film's atoms count as bonded up to 0.33 Å beyond their covalent radii's sum, but not a metal to a metal, Si or Ge, nor two cations that only share an edge. A bond is listed as broken or made only if their distance also changes by more than 0.5 Å.", "cells_with_a_value": 5, "free_gas_in_r²SCAN+rVV10": {"bonds_Å": [1.165], "wavenumbers_per_cm": [1990]}, "median_energy_of_solution_eV": {"r²SCAN+rVV10": -0.45, "rev-vdW-DF2": -0.38, "PBE0-D3(BJ)": -0.3, "r²SCAN": -0.22}, "methods_with_dispersion_agree": {"on_the_sign": true, "spread_eV": 0.15, "as_a_percent_of_r²SCAN+rVV10's": 33}, "r²SCAN+rVV10's_median_with_the_gas's_zero-point_energy_eV": -0.41, "by_cell": {"cell 1": {"energy_above_the_free_gas_eV": {"r²SCAN+rVV10": -0.38, "rev-vdW-DF2": -0.3, "PBE0-D3(BJ)": -0.23, "r²SCAN": -0.12}, "r²SCAN+rVV10": {"zero-point_energy_above_the_free_gas's_eV": 0.04, "gas's_wavenumbers_per_cm": [50, 90, 110, 200, 210, 1980], "gas's_bonds_Å": [1.161], "nearest_contacts_Å": "N···Ti 2.73, N···O 2.78, N···O 2.79, N···O 2.84, N···O 2.87, O···O 2.96", "gas's_Bader_charge": 0.01, "gas's_share_of_its_free_spin": 0.94, "from_its_centre_to_the_untouched_film's_nearest_atom_Å": 2.49, "film's_largest_move_Å": "O 0.56", "film's_strain_energy_eV": 0.08, "film's_bonds_changed": {"made": {"Ti–O": 1}}, "gas's_atoms_from_its_centre_Å": "N 0.28 -0.18 -0.52; O -0.24 0.16 0.46", "film's_atoms_within_4_Å_of_that_centre": "O -2.10 -0.09 -1.97; O 0.47 -2.96 -0.65; Ti -0.70 0.52 -2.97; O 0.28 1.91 -2.45; O 2.51 1.49 -1.21; O 1.75 -2.23 1.55; O -1.67 -2.72 1.04; O -2.29 1.94 1.66; Si 1.92 -2.84 0.06; O 2.85 -1.79 -0.72; Si 1.47 2.66 -1.69; O 0.83 3.39 -0.40; O 2.37 0.13 2.63; O 0.44 -0.73 -3.59; O 1.98 2.61 1.85; O -0.57 -1.81 3.28; Ti -1.21 -3.63 -0.49; O -0.98 0.77 3.68"}}, "cell 2": {"energy_above_the_free_gas_eV": {"r²SCAN+rVV10": -0.45, "rev-vdW-DF2": -0.38, "PBE0-D3(BJ)": -0.34, "r²SCAN": -0.23}, "r²SCAN+rVV10": {"zero-point_energy_above_the_free_gas's_eV": 0.04, "gas's_wavenumbers_per_cm": [50, 70, 110, 160, 200, 2000], "gas's_bonds_Å": [1.16], "nearest_contacts_Å": "N···Ti 2.64, N···O 2.79, N···O 2.87, N···O 2.94, O···O 2.95, N···O 2.99", "gas's_Bader_charge": 0.01, "gas's_share_of_its_free_spin": 0.94, "from_its_centre_to_the_untouched_film's_nearest_atom_Å": 2.79, "film's_largest_move_Å": "O 0.13", "film's_strain_energy_eV": 0.05, "film's_bonds_changed": "none", "gas's_atoms_from_its_centre_Å": "N -0.39 -0.47 -0.08; O 0.34 0.41 0.07", "film's_atoms_within_4_Å_of_that_centre": "O 1.10 -1.94 1.87; Ti 0.02 -2.93 0.78; O 1.11 0.65 -2.77; O 0.30 -3.01 -1.03; O -2.75 -0.34 1.67; O 0.47 0.60 3.27; O -1.70 -2.76 1.33; O -3.48 0.67 -0.83; Ti -3.39 1.16 0.89; O 3.05 -0.94 -1.90; Ti 0.77 -1.20 3.48; O -2.47 2.72 0.97; O -0.41 2.91 -2.46; Si 0.12 1.73 -3.46; Si -3.08 -1.93 1.50; Si 2.68 0.27 -2.91"}}, "cell 3": {"energy_above_the_free_gas_eV": {"r²SCAN+rVV10": -0.5, "rev-vdW-DF2": -0.39, "PBE0-D3(BJ)": -0.28, "r²SCAN": -0.22}, "r²SCAN+rVV10": {"zero-point_energy_above_the_free_gas's_eV": 0.05, "gas's_wavenumbers_per_cm": [110, 140, 180, 220, 230, 1990], "gas's_bonds_Å": [1.16], "nearest_contacts_Å": "N···Ti 2.45, N···O 2.54, O···O 2.77, N···O 2.81, N···O 2.87, N···O 2.91", "gas's_Bader_charge": -0.01, "gas's_share_of_its_free_spin": 0.92, "from_its_centre_to_the_untouched_film's_nearest_atom_Å": 2.58, "film's_largest_move_Å": "O 0.14", "film's_strain_energy_eV": 0.11, "film's_bonds_changed": "none", "gas's_atoms_from_its_centre_Å": "N -0.25 0.39 -0.41; O 0.22 -0.34 0.36", "film's_atoms_within_4_Å_of_that_centre": "O 0.88 -0.64 -2.44; Ti -2.60 0.48 -1.10; O -1.19 0.63 2.52; O -2.83 -0.10 0.61; O 1.05 1.88 2.09; O -2.06 -0.73 -2.33; Si -2.37 -0.41 2.12; O 1.77 -2.56 -0.83; O -0.89 -3.19 0.28; Si 2.18 -1.54 -2.04; O 0.72 3.30 -0.05; O -0.18 1.66 -3.02; Si 1.83 2.83 1.04; O 2.98 1.93 0.36; Si -0.26 1.88 3.02; O -2.48 2.22 -1.49; Si 0.98 0.64 -3.46; O -2.06 -2.02 2.29; O 3.38 -0.60 -1.51; Ti 0.35 -3.76 -0.89; O 0.35 -2.88 2.62; Si -1.06 -3.28 1.89"}}, "cell 4": {"energy_above_the_free_gas_eV": {"r²SCAN+rVV10": -0.39, "rev-vdW-DF2": -0.34, "PBE0-D3(BJ)": -0.3, "r²SCAN": -0.15}, "r²SCAN+rVV10": {"zero-point_energy_above_the_free_gas's_eV": 0.03, "gas's_wavenumbers_per_cm": [50, 80, 100, 110, 180, 1970], "gas's_bonds_Å": [1.164], "nearest_contacts_Å": "N···O 2.69, N···O 2.99, O···O 3.11, O···O 3.12, N···O 3.18, N···O 3.18", "gas's_Bader_charge": -0.01, "gas's_share_of_its_free_spin": 0.96, "from_its_centre_to_the_untouched_film's_nearest_atom_Å": 2.92, "film's_largest_move_Å": "O 0.03", "film's_strain_energy_eV": 0.0, "film's_bonds_changed": "none", "gas's_atoms_from_its_centre_Å": "N -0.32 -0.24 0.47; O 0.28 0.21 -0.42", "film's_atoms_within_4_Å_of_that_centre": "O -2.78 0.84 0.52; O 2.41 0.47 1.85; O 1.76 -2.01 1.69; O -2.54 -1.66 -1.30; O 2.33 2.60 0.37; Ti -3.43 -0.80 0.06; O -0.70 -0.81 -3.37; Si 3.22 1.32 0.74; O 2.26 -0.31 -2.76; O 3.55 0.46 -0.61; O -2.94 -1.70 1.52; Si 2.84 -1.01 2.34; Si -2.99 1.47 2.03; O -1.35 2.68 -2.56; Ti 0.87 -0.04 -3.88; O 0.02 -3.87 0.97"}}, "cell 5": {"energy_above_the_free_gas_eV": {"r²SCAN+rVV10": -0.56, "rev-vdW-DF2": -0.5, "PBE0-D3(BJ)": -0.43, "r²SCAN": -0.34}, "r²SCAN+rVV10": {"zero-point_energy_above_the_free_gas's_eV": 0.04, "gas's_wavenumbers_per_cm": [60, 70, 130, 130, 210, 2000], "gas's_bonds_Å": [1.16], "nearest_contacts_Å": "N···Ti 2.46, N···O 2.79, N···O 2.86, N···O 2.97, N···O 2.97, N···O 3.16", "gas's_Bader_charge": 0.01, "gas's_share_of_its_free_spin": 0.94, "from_its_centre_to_the_untouched_film's_nearest_atom_Å": 2.93, "film's_largest_move_Å": "O 0.07", "film's_strain_energy_eV": 0.03, "film's_bonds_changed": "none", "gas's_atoms_from_its_centre_Å": "N 0.21 -0.15 -0.56; O -0.19 0.13 0.49", "film's_atoms_within_4_Å_of_that_centre": "Ti 0.54 -2.40 -1.51; O -0.10 -2.99 0.26; O -1.30 -2.04 -1.94; O 2.20 -2.20 -0.67; O 2.40 2.40 0.05; O -3.00 -1.69 0.04; O 3.34 0.12 -0.93; O -2.20 2.57 1.09; O 1.09 -1.41 -3.10; O 0.04 3.65 0.13; Si -0.52 -3.43 1.72; Si -2.69 -2.52 -1.32; O 0.04 -2.56 2.99; Si 3.68 1.42 -0.04"}}}, "notes_on_the_results": {"doubts": ["At cell 1's lowest site, the film has settled 0.05 eV below its first form, even with the gas taken out, so that energy counts from the settled film."]}, "run_times": ["r²SCAN+rVV10 relaxation and vibrations of the free gas, in VASP (2 atoms): 623 s on 16 vCPUs (Intel Xeon).", "single points in r²SCAN+rVV10, then rev-vdW-DF2, then r²SCAN, then PBE0-D3(BJ), in VASP, 17 runs (2 to 110 atoms): 379 to 10,276 s each on 16 vCPUs (AMD EPYC, Intel Xeon).", "r²SCAN+rVV10 relaxation of the film alone, in VASP, 10 runs (108 atoms): 319 to 4,000 s each on 16 vCPUs (AMD EPYC, Intel Xeon).", "the search for sites and paths with the learned potential PET-MAD-S 1.6, 5 runs (110 atoms): 3,137 to 6,778 s each on 16 vCPUs (AMD EPYC).", "r²SCAN+rVV10 relaxation of the gas at a site, in VASP, 30 runs (110 atoms): 814 to 3,772 s each on 16 vCPUs (AMD EPYC, Intel Xeon).", "r²SCAN+rVV10 search for the saddle at a top, in VASP, 32 runs (110 atoms): 1,406 to 5,543 s each on 16 vCPUs (AMD EPYC, Intel Xeon).", "r²SCAN+rVV10 relaxations from both sides of the highest top, in VASP, 5 runs (110 atoms): 4,634 to 14,471 s each on 16 vCPUs (AMD EPYC, Intel Xeon).", "single points in r²SCAN+rVV10, in VASP, 10 runs (108 atoms): 417 to 672 s each on 16 vCPUs (AMD EPYC, Intel Xeon).", "r²SCAN+rVV10 vibrations of the gas in the held film, in VASP, 10 runs (110 atoms): 1,928 to 6,381 s each on 16 vCPUs (AMD EPYC, Intel Xeon)."]}